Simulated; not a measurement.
{"series": "Core levels after adsorption of MeCHO on metals with adsorbed O", "what_changes": "the metal, with its usual cover of O", "about": "These values are gathered from the members' own records, and the series may have further members that aren't given here. A pair of members is compared in the methods that have both. The methods disagree on it if two put it in opposite orders, each by more than any stated margin, and it's otherwise too close to tell if one is within that margin. Signs are counted likewise. A percentage is null where the mean size is within the margin. Agreement between methods doesn't show that they're right.", "quantities": [{"quantity": "O 1s binding energy from the Fermi level, in eV", "methods_and_checks": ["Plane-wave PAW DFT in VASP 6.6.1, as the difference of total energies with and without a core hole, corrected on a surface for the hole's periodic images. Each functional takes the same structure, which r²SCAN+rVV10 in our DFT code relaxed, mostly from a learned potential's proposal. Each element's binding energies are tied to one measured line, so the functionals' agreement on their size shows little, and it's their changes between members that test them. The runs have a frozen core, and on our test molecules r²SCAN's 2p shifts of Al, Si, P and S were on average 6 to 7% larger than all-electron PySCF's, by up to 0.6 eV, and some metals' were off by as large a share or more. A small shift whose initial- and final-state parts nearly cancel can be off by a larger one. A member with unlike atoms of an element gives the sort that its note names. Unless the quantity names an element, that atom can be of another element from one member to the next, as the one that binds comes first. Outside metals each face has its own zero, its vacuum level, so a change of binding energy between faces includes that of their potentials, and spectra wouldn't show it as it stands. Members can differ in their site and coverage, and their own records have the known errors."], "members": [{"member": "Mo(110), with half a layer of O in threefold hollows (2×1)", "note": "1s of O in MeCHO, bonded to C, and to 2 Mo of the surface", "r²SCAN": 531.12, "RPBE": 531.19, "PBEsol": 531.38}, {"member": "Ru(0001), with a quarter layer of O in hcp hollows (2×2)", "note": "1s of O in MeCHO, bonded to C, and to Ru of the surface", "r²SCAN": 532.08, "RPBE": 531.97, "PBEsol": 532.11}], "agreement": {"margin": 0.1, "all methods": {"on_each_member's_sign": {"agree": 2, "disagree": 0}, "on_each_pair's_order": {"agree": 1, "disagree": 0}}, "RPBE against r²SCAN": {"on_each_member's_sign": {"agree": 2, "disagree": 0}, "on_each_pair's_order": {"agree": 1, "disagree": 0}, "mean_difference": -0.02, "mean_absolute_difference_as_percent_of_the_mean_size": 0.0, "mean_absolute_difference_in_changes_between_members_as_percent_of_their_mean_size": 18.8}, "PBEsol against r²SCAN": {"on_each_member's_sign": {"agree": 2, "disagree": 0}, "on_each_pair's_order": {"agree": 1, "disagree": 0}, "mean_difference": 0.145, "mean_absolute_difference_as_percent_of_the_mean_size": 0.0, "mean_absolute_difference_in_changes_between_members_as_percent_of_their_mean_size": 24.0}}}, {"quantity": "shift from free MeCHO's O bonded to C, in eV", "methods_and_checks": ["Plane-wave PAW DFT in VASP 6.6.1, as the difference of total energies with and without a core hole, corrected on a surface for the hole's periodic images. Each functional takes the same structure, which r²SCAN+rVV10 in our DFT code relaxed, mostly from a learned potential's proposal. Each element's binding energies are tied to one measured line, so the functionals' agreement on their size shows little, and it's their changes between members that test them. The runs have a frozen core, and on our test molecules r²SCAN's 2p shifts of Al, Si, P and S were on average 6 to 7% larger than all-electron PySCF's, by up to 0.6 eV, and some metals' were off by as large a share or more. A small shift whose initial- and final-state parts nearly cancel can be off by a larger one. A member with unlike atoms of an element gives the sort that its note names. Unless the quantity names an element, that atom can be of another element from one member to the next, as the one that binds comes first. Outside metals each face has its own zero, its vacuum level, so a change of binding energy between faces includes that of their potentials, and spectra wouldn't show it as it stands. Members can differ in their site and coverage, and their own records have the known errors."], "members": [{"member": "Mo(110), with half a layer of O in threefold hollows (2×1)", "note": "1s of O in MeCHO, bonded to C, and to 2 Mo of the surface; counted from free MeCHO's O bonded to C", "r²SCAN": -2.24, "RPBE": -2.34, "PBEsol": -2.03}, {"member": "Ru(0001), with a quarter layer of O in hcp hollows (2×2)", "note": "1s of O in MeCHO, bonded to C, and to Ru of the surface; counted from free MeCHO's O bonded to C", "r²SCAN": -1.16, "RPBE": -1.43, "PBEsol": -1.14}], "agreement": {"margin": 0.1, "all methods": {"on_each_member's_sign": {"agree": 2, "disagree": 0}, "on_each_pair's_order": {"agree": 1, "disagree": 0}}, "RPBE against r²SCAN": {"on_each_member's_sign": {"agree": 2, "disagree": 0}, "on_each_pair's_order": {"agree": 1, "disagree": 0}, "mean_difference": -0.185, "mean_absolute_difference_as_percent_of_the_mean_size": 10.9, "mean_absolute_difference_in_changes_between_members_as_percent_of_their_mean_size": 15.7}, "PBEsol against r²SCAN": {"on_each_member's_sign": {"agree": 2, "disagree": 0}, "on_each_pair's_order": {"agree": 1, "disagree": 0}, "mean_difference": 0.115, "mean_absolute_difference_as_percent_of_the_mean_size": 6.8, "mean_absolute_difference_in_changes_between_members_as_percent_of_their_mean_size": 17.6}}}, {"quantity": "C 1s binding energy from the Fermi level, in eV", "methods_and_checks": ["Plane-wave PAW DFT in VASP 6.6.1, as the difference of total energies with and without a core hole, corrected on a surface for the hole's periodic images. Each functional takes the same structure, which r²SCAN+rVV10 in our DFT code relaxed, mostly from a learned potential's proposal. Each element's binding energies are tied to one measured line, so the functionals' agreement on their size shows little, and it's their changes between members that test them. The runs have a frozen core, and on our test molecules r²SCAN's 2p shifts of Al, Si, P and S were on average 6 to 7% larger than all-electron PySCF's, by up to 0.6 eV, and some metals' were off by as large a share or more. A small shift whose initial- and final-state parts nearly cancel can be off by a larger one. A member with unlike atoms of an element gives the sort that its note names. Unless the quantity names an element, that atom can be of another element from one member to the next, as the one that binds comes first. Outside metals each face has its own zero, its vacuum level, so a change of binding energy between faces includes that of their potentials, and spectra wouldn't show it as it stands. Members can differ in their site and coverage, and their own records have the known errors."], "members": [{"member": "Mo(110), with half a layer of O in threefold hollows (2×1)", "note": "1s of C in MeCHO, bonded to H, O and C, and to 2 Mo of the surface", "r²SCAN": 284.89, "RPBE": 284.94, "PBEsol": 285.1}, {"member": "Ru(0001), with a quarter layer of O in hcp hollows (2×2)", "note": "1s of C in MeCHO, bonded to H, O and C", "r²SCAN": 285.56, "RPBE": 285.4, "PBEsol": 285.53}], "agreement": {"margin": 0.1, "all methods": {"on_each_member's_sign": {"agree": 2, "disagree": 0}, "on_each_pair's_order": {"agree": 1, "disagree": 0}}, "RPBE against r²SCAN": {"on_each_member's_sign": {"agree": 2, "disagree": 0}, "on_each_pair's_order": {"agree": 1, "disagree": 0}, "mean_difference": -0.055, "mean_absolute_difference_as_percent_of_the_mean_size": 0.0, "mean_absolute_difference_in_changes_between_members_as_percent_of_their_mean_size": 31.3}, "PBEsol against r²SCAN": {"on_each_member's_sign": {"agree": 2, "disagree": 0}, "on_each_pair's_order": {"agree": 1, "disagree": 0}, "mean_difference": 0.09, "mean_absolute_difference_as_percent_of_the_mean_size": 0.0, "mean_absolute_difference_in_changes_between_members_as_percent_of_their_mean_size": 35.8}}}, {"quantity": "shift from free MeCHO's C bonded to H, O and C, in eV", "methods_and_checks": ["Plane-wave PAW DFT in VASP 6.6.1, as the difference of total energies with and without a core hole, corrected on a surface for the hole's periodic images. Each functional takes the same structure, which r²SCAN+rVV10 in our DFT code relaxed, mostly from a learned potential's proposal. Each element's binding energies are tied to one measured line, so the functionals' agreement on their size shows little, and it's their changes between members that test them. The runs have a frozen core, and on our test molecules r²SCAN's 2p shifts of Al, Si, P and S were on average 6 to 7% larger than all-electron PySCF's, by up to 0.6 eV, and some metals' were off by as large a share or more. A small shift whose initial- and final-state parts nearly cancel can be off by a larger one. A member with unlike atoms of an element gives the sort that its note names. Unless the quantity names an element, that atom can be of another element from one member to the next, as the one that binds comes first. Outside metals each face has its own zero, its vacuum level, so a change of binding energy between faces includes that of their potentials, and spectra wouldn't show it as it stands. Members can differ in their site and coverage, and their own records have the known errors."], "members": [{"member": "Mo(110), with half a layer of O in threefold hollows (2×1)", "note": "1s of C in MeCHO, bonded to H, O and C, and to 2 Mo of the surface; counted from free MeCHO's C bonded to H, O and C", "r²SCAN": -4.08, "RPBE": -4.02, "PBEsol": -3.77}, {"member": "Ru(0001), with a quarter layer of O in hcp hollows (2×2)", "note": "1s of C in MeCHO, bonded to H, O and C; counted from free MeCHO's C bonded to H, O and C", "r²SCAN": -3.29, "RPBE": -3.45, "PBEsol": -3.19}], "agreement": {"margin": 0.1, "all methods": {"on_each_member's_sign": {"agree": 2, "disagree": 0}, "on_each_pair's_order": {"agree": 1, "disagree": 0}}, "RPBE against r²SCAN": {"on_each_member's_sign": {"agree": 2, "disagree": 0}, "on_each_pair's_order": {"agree": 1, "disagree": 0}, "mean_difference": -0.05, "mean_absolute_difference_as_percent_of_the_mean_size": 3.0, "mean_absolute_difference_in_changes_between_members_as_percent_of_their_mean_size": 27.8}, "PBEsol against r²SCAN": {"on_each_member's_sign": {"agree": 2, "disagree": 0}, "on_each_pair's_order": {"agree": 1, "disagree": 0}, "mean_difference": 0.205, "mean_absolute_difference_as_percent_of_the_mean_size": 5.6, "mean_absolute_difference_in_changes_between_members_as_percent_of_their_mean_size": 26.6}}}, {"quantity": "shift from free MeCHO's C bonded to 3 H and C, in eV", "methods_and_checks": ["Plane-wave PAW DFT in VASP 6.6.1, as the difference of total energies with and without a core hole, corrected on a surface for the hole's periodic images. Each functional takes the same structure, which r²SCAN+rVV10 in our DFT code relaxed, mostly from a learned potential's proposal. Each element's binding energies are tied to one measured line, so the functionals' agreement on their size shows little, and it's their changes between members that test them. The runs have a frozen core, and on our test molecules r²SCAN's 2p shifts of Al, Si, P and S were on average 6 to 7% larger than all-electron PySCF's, by up to 0.6 eV, and some metals' were off by as large a share or more. A small shift whose initial- and final-state parts nearly cancel can be off by a larger one. A member with unlike atoms of an element gives the sort that its note names. Unless the quantity names an element, that atom can be of another element from one member to the next, as the one that binds comes first. Outside metals each face has its own zero, its vacuum level, so a change of binding energy between faces includes that of their potentials, and spectra wouldn't show it as it stands. Members can differ in their site and coverage, and their own records have the known errors."], "members": [{"member": "Mo(110), with half a layer of O in threefold hollows (2×1)", "note": "1s of C in MeCHO, bonded to 3 H and C; counted from free MeCHO's C bonded to 3 H and C", "r²SCAN": -2.2, "RPBE": -2.22, "PBEsol": -2.09}, {"member": "Ru(0001), with a quarter layer of O in hcp hollows (2×2)", "note": "1s of C in MeCHO, bonded to 3 H and C; counted from free MeCHO's C bonded to 3 H and C; its own record has a doubt. With a hole in every cell the work function is under 2 eV, so the species probably draws too many electrons.", "r²SCAN": -0.64, "RPBE": -0.77, "PBEsol": -0.67}], "agreement": {"margin": 0.1, "all methods": {"on_each_member's_sign": {"agree": 2, "disagree": 0}, "on_each_pair's_order": {"agree": 1, "disagree": 0}}, "RPBE against r²SCAN": {"on_each_member's_sign": {"agree": 2, "disagree": 0}, "on_each_pair's_order": {"agree": 1, "disagree": 0}, "mean_difference": -0.075, "mean_absolute_difference_as_percent_of_the_mean_size": 5.3, "mean_absolute_difference_in_changes_between_members_as_percent_of_their_mean_size": 7.1}, "PBEsol against r²SCAN": {"on_each_member's_sign": {"agree": 2, "disagree": 0}, "on_each_pair's_order": {"agree": 1, "disagree": 0}, "mean_difference": 0.04, "mean_absolute_difference_as_percent_of_the_mean_size": 4.9, "mean_absolute_difference_in_changes_between_members_as_percent_of_their_mean_size": 9.0}}}, {"quantity": "shift from the substrate's own line, of a surface atom that the species has changed, in eV", "methods_and_checks": ["Plane-wave PAW DFT in VASP 6.6.1, as the difference of total energies with and without a core hole, corrected on a surface for the hole's periodic images. Each functional takes the same structure, which r²SCAN+rVV10 in our DFT code relaxed, mostly from a learned potential's proposal. Each element's binding energies are tied to one measured line, so the functionals' agreement on their size shows little, and it's their changes between members that test them. The runs have a frozen core, and on our test molecules r²SCAN's 2p shifts of Al, Si, P and S were on average 6 to 7% larger than all-electron PySCF's, by up to 0.6 eV, and some metals' were off by as large a share or more. A small shift whose initial- and final-state parts nearly cancel can be off by a larger one. A member with unlike atoms of an element gives the sort that its note names. Unless the quantity names an element, that atom can be of another element from one member to the next, as the one that binds comes first. Outside metals each face has its own zero, its vacuum level, so a change of binding energy between faces includes that of their potentials, and spectra wouldn't show it as it stands. Members can differ in their site and coverage, and their own records have the known errors."], "members": [{"member": "Mo(110), with half a layer of O in threefold hollows (2×1)", "note": "3d5/2 of surface Mo bonded to O and 10 Mo, and to O and C of the species", "r²SCAN": 0.42, "RPBE": 0.37, "PBEsol": 0.36}, {"member": "Ru(0001), with a quarter layer of O in hcp hollows (2×2)", "note": "3d5/2 of surface Ru bonded to 9 Ru, and to O of the species", "r²SCAN": -0.25, "RPBE": -0.23, "PBEsol": -0.2}], "agreement": {"margin": 0.1, "all methods": {"on_each_member's_sign": {"agree": 2, "disagree": 0}, "on_each_pair's_order": {"agree": 1, "disagree": 0}}, "RPBE against r²SCAN": {"on_each_member's_sign": {"agree": 2, "disagree": 0}, "on_each_pair's_order": {"agree": 1, "disagree": 0}, "mean_difference": -0.015, "mean_absolute_difference_as_percent_of_the_mean_size": 10.4, "mean_absolute_difference_in_changes_between_members_as_percent_of_their_mean_size": 10.4}, "PBEsol against r²SCAN": {"on_each_member's_sign": {"agree": 2, "disagree": 0}, "on_each_pair's_order": {"agree": 1, "disagree": 0}, "mean_difference": -0.005, "mean_absolute_difference_as_percent_of_the_mean_size": 16.4, "mean_absolute_difference_in_changes_between_members_as_percent_of_their_mean_size": 16.4}}}]}